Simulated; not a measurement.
{"formula": "NpC", "space_group": "R-3m", "property": "plasma frequency and Fermi velocity", "method": {"name": "r²SCAN", "program": "The DFT code and BoltzTraP2 26.3.1", "known_error": "In our tests on 28 metals, its plasma frequencies missed the measured ones by 13% in the median and were mostly too high, most of all in the magnets Fe and FeSn, at 1.7 and 2.6 times the measured."}, "notes": ["BoltzTraP2 interpolated the bands from 670 irreducible k-points. The sums over the Fermi surface are at 300 K, without spin–orbit coupling. The plasma frequency is Drude's, unscreened. All electrons are taken to have one mean free path λ, which isn't calculated. Correlations that make electrons heavier are left out.", "In reality an actinide's 5f bands are much changed by spin–orbit coupling and by correlation, which are left out, so these figures are only a rough guide wherever those bands reach the Fermi level.", "These are the figures of the magnetic order that is given, and can change much with that order.", "The remaining notes are on the crystal's structure and ground state.", "A partly filled 5f shell has several states in r²SCAN, and a calculation can end in one that is up to 0.1 eV per atom above the lowest, with another gap and another ranking of the magnetic orders. In our tests, r²SCAN's volumes for metals with moments on uranium, plutonium or americium ran from 6% too small to 15% too large. An order of the 5f electrons can distort a crystal far more here than it really does: in our tests it strained a cubic one by 3.5%.", "The ground state's moments on neptunium are the spins alone, without the orbital moments that spin–orbit coupling brings. The real moments on neptunium, and their order, may be quite different, and in many such metals they vanish.", "DFT can miss strong correlation in the 5f bands of neptunium, so the real states at the Fermi level may be quite different.", "r²SCAN can give a metal moments that are too large, or that the real one lacks, and can choose the wrong order."], "caution": "The crystal's structure or ground state is in some doubt; see the notes after the results.", "values": {"plasma_frequency_eV": 3.42, "rms_fermi_velocity_1e5_m_per_s": 3.29, "resistivity_times_mean_free_path_1e-16_ohm_m2": 16.0, "lowest_plasma_frequency_eV": 3.38, "highest_plasma_frequency_eV": 3.5, "resistivity_times_mean_free_path_along_best_axis_1e-16_ohm_m2": 15.6, "resistivity_times_mean_free_path_along_worst_axis_1e-16_ohm_m2": 16.2, "spin_polarisation_of_current_percent": 1}, "structure": {"cell": {"a": 3.494, "c": 9.084}, "sites": [["Np", "3a", 0, 0, 0], ["C", "3b", 0, 0, 0.5]], "relaxed_in": "r²SCAN", "starting_structure": "a calculated one from the Materials Project"}, "ground_state": {"method": "r²SCAN", "program": "dft", "energy_above_hull_meV_per_atom": 116, "magnetic_order": "ferromagnetic", "kind_of_order_is_decided_in_this_method": false}, "notes_on_the_results": {"notes": ["The plasma frequency is 3.38 eV in the ab plane and 3.50 along c, with a root mean square of 3.42.", "The resistivity times λ is 16.2 × 10⁻¹⁶ Ω m² in the ab plane and 15.6 along c, with a harmonic mean of 16.0.", "The mean plasma frequency is 2.43 eV for the majority spin and 2.41 eV for the minority spin, which add in squares. In these sums the two spins have 0.48 and 0.18 states per eV and atom, with root-mean-square velocities of 2.74 and 4.44 × 10⁵ m/s. With one relaxation time, the current's spin polarisation is 1%, in favour of the majority spin.", "The remaining notes are on the crystal's structure and ground state.", "The crystal's relaxation began in space group Fm-3m with 2 atoms in the primitive cell, and didn't keep that symmetry.", "The magnetic order is undecided, since an order that lay near or below parallel spins in rougher runs has no final run on this structure.", "Spin–orbit coupling takes the ground state's density of states at the Fermi level from 0.67 to 0.88 per eV per atom. So large a change may come from a sharp peak, and is then unreliable."]}, "run_times": {"this_property": ["r²SCAN single point with band energies, 3 runs (2 atoms, 19×19×19 k-mesh, spin-polarised): from 57 s (bands at 231 k-points) to 63 s (bands at 670 k-points) on 4 vCPUs (AMD EPYC), summing to 3.0 min.", "BoltzTraP2, band interpolation and Boltzmann transport, 2 runs (2 atoms, 9 bands): 15 s (231 irreducible k-points) and 15 s (670 irreducible k-points) on 4 vCPUs (AMD EPYC).", "Together these used 14 vCPU-minutes."]}}